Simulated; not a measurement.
{"formula": "C22H32N6O6", "space_group": "P-1", "property": "Bader charges", "method": {"name": "r²SCAN+rVV10, with Bader's analysis of the density", "program": "our DFT code", "known_error": "In our tests on over 100 crystals, our DFT code's and VASP's mean charges of an element differed by 0.01 e in the median, and by about 0.3 e at most, in perchlorates, where our DFT code's match a calculation with all the electrons."}, "notes": ["Sites are numbered by element in the order of the structure's list, and are given only where an element's atoms differ by 0.05 e or more.", "A Bader charge is not an oxidation state: in a salt it's usually smaller, and in an alloy it also counts how the atoms share the space.", "Our own script averages the atoms' charges, and gives any maximum of the density on a bond between two like atoms of a non-metal or metalloid to those atoms.", "The remaining notes are on the crystal's structure and ground state.", "In a crystal of molecules, the gap in r²SCAN+rVV10 was typically 35 to 45% narrower than by G₀W₀ in our tests."], "values": {"mean_charges_e": {"C": 0.39, "H": 0.15, "O": -1.25, "N": -1.01}, "charges_of_unlike_sites_e": {"C1": 1.65, "C2": 0.0, "C3": 0.03, "C4": 0.53, "C5": 1.54, "C6": 0.03, "C7": 0.55, "C8": 0.03, "C9": 0.0, "C10": -0.02, "C11": -0.02, "H1": 0.43, "H2": 0.63, "H3": 0.44, "H4": 0.01, "H5": 0.49, "H6": 0.14, "H7": 0.05, "H8": 0.01, "H9": -0.01, "H10": 0.03, "H11": 0.09, "H12": 0.09, "H13": -0.02, "H14": 0.0, "H15": 0.09, "H16": -0.01, "N1": -0.75, "N2": -0.94, "N3": -1.34}, "mean_basin_volumes_Å3": {"C": 8.4, "H": 5.4, "O": 17.5, "N": 13.3}}, "structure": {"cell": {"a": 6.649, "b": 7.024, "c": 12.278, "alpha": 105.99, "beta": 94.53, "gamma": 96.74}, "sites": [["C", "2i", 0.0435, 0.1464, 0.1675], ["C", "2i", 0.2073, 0.0469, 0.1065], ["C", "2i", 0.2098, 0.828, 0.1001], ["C", "2i", 0.2585, 0.3111, 0.7226], ["C", "2i", 0.2733, 0.7739, 0.4254], ["C", "2i", 0.3912, 0.753, 0.0414], ["C", "2i", 0.3846, 0.611, 0.6946], ["C", "2i", 0.4047, 0.5324, 0.0261], ["C", "2i", 0.416, 0.2207, 0.6727], ["C", "2i", 0.4373, 0.6684, 0.3688], ["C", "2i", 0.4538, 0.4678, 0.3571], ["H", "2i", 0.0409, 0.827, 0.615], ["H", "2i", 0.0667, 0.6029, 0.7898], ["H", "2i", 0.0706, 0.1622, 0.5059], ["H", "2i", 0.0677, 0.7375, 0.0534], ["H", "2i", 0.1529, 0.5192, 0.468], ["H", "2i", 0.1423, 0.2275, 0.7554], ["H", "2i", 0.1967, 0.0689, 0.0214], ["H", "2i", 0.2184, 0.8108, 0.1863], ["H", "2i", 0.2685, 0.4412, 0.9721], ["H", "2i", 0.3527, 0.1367, 0.1488], ["H", "2i", 0.345, 0.3702, 0.3859], ["H", "2i", 0.365, 0.7664, 0.7068], ["H", "2i", 0.3841, 0.7807, 0.9575], ["H", "2i", 0.4002, 0.5008, 0.1085], ["H", "2i", 0.4261, 0.0651, 0.6651], ["H", "2i", 0.4674, 0.1566, 0.9098], ["O", "2i", 0.0535, 0.3357, 0.1703], ["O", "2i", 0.0863, 0.9383, 0.789], ["O", "2i", 0.2545, 0.946, 0.4247], ["N", "2i", 0.0109, 0.2569, 0.4669], ["N", "2i", 0.1533, 0.6688, 0.4782], ["N", "2i", 0.2431, 0.5032, 0.733]], "relaxed_in": "r²SCAN+rVV10", "starting_structure": "a measured one from the Crystallography Open Database"}, "ground_state": {"method": "r²SCAN+rVV10", "program": "our DFT code", "energy_above_hull_meV_per_atom": 169, "magnetic_order": "none"}, "notes_on_the_results": {"notes": ["The remaining notes are on the crystal's structure and ground state.", "Its volume ends 7% smaller than in the measured structure from which it began. The calculation leaves out thermal and zero-point expansion."]}, "run_times": {"this_property": ["Our DFT code, r²SCAN+rVV10 single point with Bader charges (66 atoms, 84 k-points): 47 s on 16 vCPUs (AMD EPYC)."]}}